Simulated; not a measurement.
{"formula": "La3AsO3", "space_group": "C2/m", "property": "phonon spectrum", "method": {"name": "harmonic phonons by finite displacements in r²SCAN", "program": "The DFT code for the forces and phonopy 4.13 for the interpolation, with our own scripts for the force constants and sums", "known_error": "In our tests of r²SCAN on insulators without moments, the highest optical frequency at Γ, without any longitudinal shift, was typically 1.3% from the measured one (91 crystals) and the entropy at 298 K 1.2% (62), with nine in ten within about 6 and 4%, but one soft polar mode was 30% too low."}, "notes": ["The force constants are from frozen waves at 6 distinct wavevectors, on a superlattice that is at least 8 Å across.", "The LO–TO splitting is from Born charges and ε∞ found by perturbation theory with r²SCAN.", "The optical frequencies at Γ are without the shift of the longitudinal modes.", "On a superlattice under 10 Å across the displacements may be off by 5% or more, since it has few of the long waves on which they rest.", "The sums over the modes are given whether or not the crystal survives to each temperature, and leave out anharmonicity and thermal expansion.", "An instability between the calculated wavevectors could be missed, as could a weak one to a uniform strain.", "The Debye temperature is that of a Debye spectrum with the same mean frequency, and can lie far from the usual one, which rests on the sound waves.", "The dispersion's lines are in the reciprocal axes of the conventional cell, and run from Γ up to the wave that doubles the primitive cell. A point with * is interpolated, which is least sure for the lowest branches, and can make a real mode imaginary. At ζ = 0 the longitudinal modes have their shift for that direction. On a superlattice under 10 Å across, a low mode with * can be off by half or more, as one was in our test of HfVGe.", "Wavevectors q are in the reciprocal axes of the conventional cell.", "The remaining notes are on the crystal's structure and ground state.", "The gap in r²SCAN is typically 20 to 30% too narrow, by our tests."], "structure": {"cell": {"a": 13.771, "b": 4.002, "c": 12.224, "beta": 118.62}, "sites": [["La", "4i", 0.1158, 0, 0.4491], ["La", "4i", 0.1271, 0, 0.8874], ["La", "4i", 0.3405, 0, 0.7902], ["As", "4i", 0.3749, 0, 0.317], ["O", "4i", 0.0657, 0, 0.2082], ["O", "4i", 0.3114, 0, 0.587], ["O", "4i", 0.3384, 0, 0.9902]], "relaxed_in": "r²SCAN", "starting_structure": "a calculated one from the Open Quantum Materials Database"}, "values": {"has_imaginary_modes": false, "highest_frequency_cm-1": 549, "optical_frequencies_at_gamma_cm-1": [40, 60, 64, 70, 85, 91, 96, 98, 103, 104, 104, 104, 110, 114, 119, 125, 149, 151, 153, 170, 182, 219, 232, 253, 280, 289, 301, 305, 317, 328, 331, 342, 344, 393, 400, 427, 434, 479, 487], "highest_longitudinal_frequency_at_gamma_cm-1": 547, "frequencies_at_zone_boundary_cm-1": {"q = (0, 0, 1/2)": [31, 34, 35, 36, 58, 74, 74, 75, 86, 91, 93, 97, 101, 103, 105, 112, 119, 123, 139, 151, 153, 161, 176, 187, 224, 248, 253, 280, 290, 301, 304, 323, 328, 335, 344, 388, 400, 416, 422, 474, 480, 498], "q = (1, 0, 1/2)": [33, 49, 49, 64, 69, 77, 80, 85, 87, 89, 92, 98, 105, 106, 108, 109, 118, 128, 130, 137, 149, 156, 176, 176, 221, 243, 250, 288, 293, 302, 305, 327, 329, 329, 344, 346, 400, 408, 422, 447, 506, 549], "q = (1, 0, 0)": [34, 48, 49, 58, 62, 76, 82, 87, 89, 95, 96, 97, 99, 103, 113, 114, 115, 130, 134, 144, 147, 151, 159, 188, 210, 243, 251, 288, 302, 302, 305, 320, 329, 333, 344, 367, 390, 400, 416, 452, 501, 535], "q = (1/2, 1/2, 0)": [62, 66, 80, 82, 83, 88, 101, 106, 106, 113, 114, 118, 122, 122, 126, 131, 147, 148, 163, 178, 183, 183, 198, 200, 207, 210, 216, 232, 288, 290, 306, 309, 324, 332, 335, 338, 428, 433, 444, 452, 491, 497], "q = (1/2, 1/2, 1/2)": [63, 68, 75, 84, 89, 92, 94, 102, 109, 111, 116, 116, 120, 125, 129, 134, 146, 150, 166, 170, 175, 187, 198, 203, 208, 211, 214, 231, 289, 290, 307, 307, 328, 332, 335, 336, 427, 433, 447, 450, 488, 499]}, "dispersion_cm-1": {"(ζ, 0, 0)": {"ζ = 0": [0, 0, 0, 40, 60, 64, 71, 85, 91, 96, 98, 103, 104, 104, 110, 114, 119, 120, 126, 150, 151, 170, 172, 182, 221, 253, 265, 280, 289, 301, 305, 317, 328, 342, 344, 353, 400, 421, 427, 450, 487, 534], "ζ = 1/2*": [27, 33, 46, 54, 61, 71, 78, 84, 88, 90, 91, 93, 103, 105, 109, 110, 119, 128, 135, 142, 157, 164, 167, 179, 216, 248, 252, 289, 293, 301, 304, 321, 328, 336, 344, 364, 400, 404, 420, 451, 493, 536], "ζ = 1": [34, 48, 49, 58, 62, 76, 82, 87, 89, 95, 96, 97, 99, 103, 113, 114, 115, 130, 134, 144, 147, 151, 159, 188, 210, 243, 251, 288, 302, 302, 305, 320, 329, 333, 344, 367, 390, 400, 416, 452, 501, 535]}, "(0, ζ, 0)": {"ζ = 0": [0, 0, 0, 40, 60, 64, 70, 85, 94, 98, 103, 104, 104, 104, 110, 114, 119, 125, 130, 149, 151, 153, 170, 182, 219, 232, 253, 280, 297, 301, 317, 328, 331, 342, 342, 393, 400, 427, 429, 434, 479, 487], "ζ = 1/2*": [61, 68, 78, 82, 83, 92, 95, 103, 108, 109, 116, 120, 120, 124, 128, 134, 146, 150, 163, 179, 182, 187, 190, 201, 208, 211, 217, 230, 287, 291, 307, 309, 322, 335, 335, 338, 430, 431, 446, 451, 493, 494], "ζ = 1": [34, 48, 49, 58, 62, 76, 82, 87, 89, 95, 96, 97, 99, 103, 113, 114, 115, 130, 134, 144, 147, 151, 159, 188, 210, 243, 251, 288, 302, 302, 305, 320, 329, 333, 344, 367, 390, 400, 416, 452, 501, 535]}, "(0, 0, ζ)": {"ζ = 0": [0, 0, 0, 40, 60, 64, 70, 85, 91, 96, 98, 103, 104, 104, 107, 110, 119, 119, 138, 150, 151, 170, 173, 182, 225, 248, 253, 280, 289, 301, 305, 317, 328, 342, 344, 388, 400, 414, 427, 463, 487, 497], "ζ = 1/4*": [18, 19, 30, 46, 49, 65, 72, 86, 91, 94, 97, 100, 103, 103, 105, 112, 113, 124, 138, 149, 153, 166, 174, 185, 224, 248, 253, 280, 289, 301, 304, 320, 328, 339, 344, 388, 400, 415, 424, 467, 485, 498], "ζ = 1/2": [31, 34, 35, 36, 58, 74, 74, 75, 86, 91, 93, 97, 101, 103, 105, 112, 119, 123, 139, 151, 153, 161, 176, 187, 224, 248, 253, 280, 290, 301, 304, 323, 328, 335, 344, 388, 400, 416, 422, 474, 480, 498]}}, "density_of_states": {"bin_width_cm-1": 40, "percent_of_modes": [1, 10, 22, 15, 8, 7, 2, 9, 10, 1, 6, 4, 4, 0]}, "mean_frequency_cm-1": 214, "mean_frequency_by_element_cm-1": {"La": 126, "As": 118, "O": 333}, "debye_temperature_of_the_mean_frequency_K": 410, "widest_gap_cm-1": 0, "zero_point_energy_meV_per_atom": 39.7, "vibrational_free_energy_meV_per_atom": {"50 K": 39, "100 K": 36, "200 K": 18, "298 K": -9, "600 K": -133, "1000 K": -356}, "vibrational_entropy_J_per_K_mol_atoms": {"50 K": 3.4, "100 K": 10.4, "200 K": 22.2, "298 K": 30.6, "600 K": 47.0, "1000 K": 59.6}, "isochoric_heat_capacity_J_per_K_mol_atoms": {"50 K": 6.7, "100 K": 13.6, "200 K": 20.0, "298 K": 22.3, "600 K": 24.2, "1000 K": 24.7}, "isochoric_specific_heat_at_298_K_J_per_g_K": 0.29, "mean_on_site_force_constant_N_per_m": {"La": 162, "As": 68, "O": 114}, "rms_displacement_along_one_axis_at_298_K_Å": {"La": 0.086, "As": 0.099, "O": 0.096}, "rms_displacement_along_one_axis_at_0_K_Å": {"La": 0.035, "As": 0.046, "O": 0.061}, "rms_displacement_by_axis_at_298_K_Å": {"La": {"a": 0.089, "b": 0.08, "c": 0.087}, "As": {"a": 0.104, "b": 0.094, "c": 0.095}, "O": {"a": 0.1, "b": 0.088, "c": 0.102}}}, "ground_state": {"method": "r²SCAN", "program": "dft", "energy_above_hull_meV_per_atom": 26, "magnetic_order": "none"}, "notes_on_the_results": {"notes": ["The zone's boundary is listed only where a wave doubles the cell. The softest mode there has 82% of its kinetic energy on La and 11% on As, and moves the atoms mostly along a. La moves furthest.", "The spectrum has no gap wider than 6 cm⁻¹."]}, "run_times": {"this_property": ["r²SCAN single point (14 atoms, 128 k-points): 30 s on 4 vCPUs (AMD EPYC).", "r²SCAN single point, 117 runs: from 17 s (14 atoms, 128 k-points) to 2.0 min (28 atoms, 64 k-points) on 16 vCPUs, summing to 78 min.", "r²SCAN DFPT permittivity and Born charges with their ground state (14 atoms, 108 k-points, further k-points of its own for the field's response): 2.2 min on 16 vCPUs (AMD EPYC).", "phonopy, phonon spectrum and thermal properties from given force constants (14 atoms): 5 s on 4 vCPUs (AMD EPYC).", "phonopy, phonon density of states from given force constants (14 atoms): 3 s on 4 vCPUs (AMD EPYC).", "phonopy, phonon dispersion from given force constants (14 atoms): 1 s on 4 vCPUs (AMD EPYC).", "Together these used 21 vCPU-hours."]}}